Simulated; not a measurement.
{"formula": "MnSnTeO6", "space_group": "P-31c", "property": "electric field gradients and quadrupole couplings", "method": {"name": "r²SCAN+U (U = 1.7 eV on Mn)", "program": "dft", "known_error": "In our tests on 74 crystals, none a known magnet or with a U, 83 quadrupole couplings lay typically 10% from the measured ones, but small ones can be far off, and in four salts with nearly degenerate d orbitals Fe's Mössbauer splittings were mostly 1.6 to 3 times too large."}, "notes": ["The gradients are for atoms at rest. Vzz is the tensor's principal value of largest size. A coupling is the size of eQVzz/h, for the isotope's tabulated quadrupole moment Q (Stone, IAEA, INDC(NDS)-0833, 2021).", "Spin–orbit coupling is left out, which can move the gradients at and beside Sn and Te. In our tests it moved some heavy elements' by next to nothing, and Bi's in Bi₂Se₃ by over half.", "The gradients are those of the magnetic state, whose order, uneven filling of the orbitals or slight distortion can give a site a gradient or an asymmetry that the structure's symmetry forbids. Where it makes a site's atoms differ, the largest is given. An NQR line leaves out the hyperfine field of that order, which would split it.", "The remaining notes are on the crystal's structure and ground state.", "In our tests on oxides of divalent Mn or Ni, the gap in r²SCAN with a U was mostly too narrow, by up to 1.8 eV.", "r²SCAN+U can choose the wrong magnetic order, or give one to a crystal that really has none."], "caution": "Some of these results are doubtful; see the notes after them.", "structure": {"cell": {"a": 5.244, "c": 9.256}, "sites": [["Mn", "2b", 0, 0, 0], ["Sn", "2c", "1/3", "2/3", 0.25], ["Te", "2d", "2/3", "1/3", 0.25], ["O", "12i", 0.019, 0.3661, 0.6344]], "relaxed_in": "r²SCAN+U (U = 1.7 eV on Mn)", "starting_structure": "a calculated one from the Alexandria database"}, "values": {"sites": {"Mn": {"Vzz_1e21_V_per_m2": 0.057, "asymmetry": 0.0, "Vzz_axis": "along c", "isotope": "55Mn", "quadrupole_coupling_size_MHz": 0.455, "highest_NQR_line_MHz": 0.137}, "Sn": {"Vzz_1e21_V_per_m2": 7.54, "asymmetry": 0.0}, "Te": {"Vzz_1e21_V_per_m2": 4.15, "asymmetry": 0.0}, "O": {"Vzz_1e21_V_per_m2": -10.9, "asymmetry": 0.85, "isotope": "17O", "quadrupole_coupling_size_MHz": 6.77, "highest_NQR_line_MHz": 1.84}}}, "ground_state": {"method": "r²SCAN+U", "program": "dft", "energy_above_hull_meV_per_atom": 49, "magnetic_order": "antiferromagnetic"}, "notes_on_the_results": {"notes": ["By Löwdin's projections, Mn's d orbitals hold 5.16 electrons, and dxy + dx²−y² − (dxz + dyz)/2 − dz² is −0.01, with z along the axis of Vzz. These counts move charge from anions to cations, so they compare only between sites with like neighbours, and to about 0.03 electron. A positive imbalance makes Vzz more positive, but uneven p orbitals, which aren't counted, often outweigh it.", "Where the asymmetry is near 1, Vzz's sign and axis say little.", "The remaining notes are on the crystal's structure and ground state.", "The crystal lies 49 meV per atom above another structure of this formula, one from OQMD in space group P321.", "In rougher runs, whose k-points may differ, another magnetic order lies only 2.6 meV per Mn above the one that is given, and has a gap in r²SCAN+U that is about 0.3 eV narrower."]}, "run_times": {"this_property": ["r²SCAN+U single point with electric field gradients (18 atoms, 196 k-points, spin-polarised): 16 s on 16 vCPUs (AMD EPYC).", "r²SCAN+U single point (18 atoms, 196 k-points, spin-polarised): 20 s on 16 vCPUs (AMD EPYC).", "Together these used 9.6 vCPU-minutes."]}}